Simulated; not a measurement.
{"formula": "Pb2(PO4)I", "space_group": "P2_1/c", "property": "dielectric response", "method": {"name": "r²SCAN perturbation theory, at 0 K", "program": "dft", "known_error": "In our tests of r²SCAN on salts of Pb or Bi, without spin–orbit coupling, the static permittivity was typically 17% from the measured one and up to 68% (12 crystals), and no electronic permittivity under 10 was compared with a measurement."}, "notes": ["The indices and the reflectance, at normal incidence, hold well below the gap and above the vibrations, and the polarisability is by Clausius and Mossotti's relation. A single permittivity is a mean over directions, and the single index and the reflectance follow from the mean electronic permittivity. The principal indices are listed lowest first, and the birefringence is their spread.", "Tensors have x along a and y in the plane of a and b, and a Born tensor is that of the atom at its site's listed position, with a row for each direction of the field. An element's sites are numbered in the structure's order.", "The listed frequencies are harmonic, at Γ and transverse, with each degenerate set given once. Stability away from Γ wasn't calculated.", "The remaining notes are on the crystal's structure and ground state.", "The gap in r²SCAN is typically 20 to 30% too narrow, by our tests.", "With spin–orbit coupling a gap in r²SCAN is usually too narrow, so it needn't be nearer the real one than the gap without."], "caution": "The crystal's structure or ground state is in some doubt; see the notes after the results.", "values": {"static_permittivity": 25.3, "electronic_permittivity": 4.4, "ionic_permittivity": 20.9, "refractive_index": 2.1, "principal_refractive_indices": [2.011, 2.132, 2.149], "birefringence": 0.138, "reflectance_below_the_gap": 0.126, "electronic_polarisability_Å3_per_formula_unit": 20.6, "static_permittivity_tensor": [[26.2, 0, 6.5], [0, 28.8, 0], [6.5, 0, 20.9]], "electronic_permittivity_tensor": [[4.28, 0, 0.25], [0, 4.62, 0], [0.25, 0, 4.31]], "born_charges_e": [{"site": "Pb1", "mean": 3.49, "tensor": [[3.39, -0.02, -0.13], [0.01, 3.72, 0.14], [-0.1, 0.1, 3.35]]}, {"site": "Pb2", "mean": 3.58, "tensor": [[3.7, -0.16, 0.08], [-0.38, 3.89, 0.03], [0.29, 0.08, 3.14]]}, {"site": "P", "mean": 3.72, "tensor": [[3.41, 0.17, 0], [0.04, 3.85, 0.44], [0.52, -0.21, 3.9]]}, {"site": "O1", "mean": -2.42, "tensor": [[-2.27, -0.14, 0.26], [-0.04, -2.48, -0.63], [-0.11, -0.54, -2.51]]}, {"site": "O2", "mean": -2.12, "tensor": [[-1.5, -0.53, 0.26], [-0.7, -2.9, 0.24], [0.2, 0.12, -1.97]]}, {"site": "O3", "mean": -2.31, "tensor": [[-2.86, -0.55, 0.62], [-0.42, -1.85, 0.31], [0.32, 0.44, -2.24]]}, {"site": "O4", "mean": -2.29, "tensor": [[-2.37, 0.62, -0.68], [0.48, -2.42, 0.2], [-0.84, 0.37, -2.1]]}, {"site": "I", "mean": -1.63, "tensor": [[-1.5, -0.26, -0.4], [-0.29, -1.81, -0.51], [-0.28, -0.37, -1.57]]}], "infrared_active_frequencies_cm-1": [32, 35, 37, 43, 48, 51, 52, 53, 62, 63, 68, 74, 81, 82, 96, 103, 113, 124, 129, 156, 177, 177, 186, 196, 201, 222, 228, 389, 405, 414, 441, 519, 521, 542, 545, 572, 585, 927, 928, 963, 964, 989, 989, 1035, 1085], "permittivity_that_each_adds": [0.34, 2.49, 0.53, 5.31, 0.29, 0.26, 0.38, 0.13, 0.94, 0.09, 0.79, 2.0, 0.05, 0.09, 0.0, 0.0, 1.89, 2.16, 1.2, 0.21, 0.05, 0.04, 0.26, 0.13, 0.12, 0.49, 0.01, 0.01, 0.0, 0.0, 0.0, 0.08, 0.01, 0.0, 0.07, 0.09, 0.0, 0.0, 0.01, 0.02, 0.13, 0.0, 0.12, 0.1, 0.0], "other_optical_frequencies_cm-1": [33, 35, 39, 42, 47, 51, 51, 52, 54, 57, 58, 65, 67, 72, 73, 81, 93, 104, 110, 118, 138, 140, 148, 169, 175, 187, 194, 207, 223, 236, 383, 385, 405, 426, 540, 541, 544, 551, 568, 589, 927, 932, 962, 966, 976, 1015, 1045, 1045], "highest_polar_longitudinal_frequency_cm-1": 1088}, "structure": {"cell": {"a": 9.169, "b": 8.771, "c": 8.648, "beta": 111.19}, "sites": [["Pb", "4e", 0.1522, 0.2029, 0.0441], ["Pb", "4e", 0.2694, 0.6752, 0.975], ["P", "4e", 0.0401, 0.5496, 0.2307], ["O", "4e", 0.0825, 0.5969, 0.4144], ["O", "4e", 0.0926, 0.1153, 0.7268], ["O", "4e", 0.1137, 0.6664, 0.1463], ["O", "4e", 0.1402, 0.0618, 0.3594], ["I", "4e", 0.4991, 0.0621, 0.7513]], "relaxed_in": "r²SCAN", "starting_structure": "a calculated one from the Materials Project"}, "ground_state": {"method": "r²SCAN", "program": "dft", "energy_above_hull_meV_per_atom": 0, "magnetic_order": "none"}, "notes_on_the_results": {"notes": ["Of the 20.9 that the ions add to the mean permittivity, 5.31 comes from the vibration at 43 cm⁻¹ (kinetic energy 49% Pb and 44% I), 2.49 from that at 35 cm⁻¹ (71% I and 22% Pb) and 2.16 from that at 124 cm⁻¹ (69% O, 17% P and 10% Pb). The lowest vibration that adds 0.1 or more is at 32 cm⁻¹ (85% I), and adds 0.34. The polar vibrations' mean frequency, weighted by what each adds and taken over inverse squares, is 54 cm⁻¹.", "The lowest optical vibration's kinetic energy is 85% I, and the highest one's 56% O and 44% P.", "The structure's symmetry forbids piezoelectricity.", "The remaining notes are on the crystal's structure and ground state.", "The ground state's band edges weren't searched for again with spin–orbit coupling, so its gap with that may be too wide."]}, "run_times": {"this_property": ["r²SCAN DFPT Γ-point phonons, permittivity and Born charges with their ground state (32 atoms, 16 k-points, further k-points of its own for the field's response): 9 s on one H100 GPU.", "r²SCAN DFPT Γ-point phonons with their ground state (32 atoms, 72 k-points): 11 min on 16 vCPUs (AMD EPYC).", "Together these used 2.9 vCPU-hours and 9 s of an H100."]}}